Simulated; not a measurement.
{"formula": "Mn2B", "space_group": "I4/mcm", "property": "relaxed structure and ground state", "method": {"name": "B3LYP", "program": "dft", "in_general": "The crystal is relaxed with density functional theory in a plane-wave PAW code, using B3LYP, a hybrid functional that was fitted to molecules, with a fifth of exact exchange, with spin. DFT starts from a learned potential's guess (PET-MAD or PET-OMat) where that lies near the starting structure, and from the starting structure too where the guess goes far. A few collinear magnetic orders are tried wherever a moment survives, and the relaxation keeps the starting symmetry unless such an order lowers it. All this is at 0 K, for perfectly ordered crystals, without zero-point energy, spin–orbit coupling, a Hubbard U or long-range dispersion forces. Here r²SCAN relaxes each crystal first and searches its magnetic orders. B3LYP then relaxes it again on a coarser k-mesh, and its energy is corrected to the usual mesh by the change that r²SCAN shows between the two. In HSE06, where we tested it, that leaves an error of about 2 meV per atom in an insulator, and up to 20 in a metal. Where both functionals give a crystal no moments and a gap of over 0.15 eV, and r²SCAN shows that the coarser mesh displaces its structure, that is corrected in the same way."}, "notes": ["B3LYP began from r²SCAN's result, and ran on a coarser k-mesh. Its energy is corrected to the usual mesh by the change that r²SCAN shows between the two, which in a metal leaves it uncertain by 5 to 20 meV per atom."], "caution": "Some of these results are doubtful; see the notes after them.", "structure": {"cell": {"a": 5.375, "c": 4.733}, "sites": [["Mn", "8h", 0.1753, 0.6753, 0], ["B", "4a", 0, 0, 0.25]], "relaxed_in": "B3LYP", "starting_structure": "a measured one from the Crystallography Open Database", "before_relaxation": {"space_group": "I4/mcm", "cell": {"a": 5.148, "c": 4.208}, "sites": [["Mn", "8h", 0.163, 0.663, 0], ["B", "4a", 0, 0, 0.25]]}}, "values": {"volume_Å3_per_atom": 11.39, "density_g_per_cm3": 5.86, "formation_energy_eV_per_atom": 0.145, "band_gap_eV": 0.0, "magnetic_order": "ferromagnetic", "net_spin_moment_μB_per_formula_unit": 6.66, "largest_atomic_spin_moment_μB": 3.4}, "measured": ["Measured at an unlisted temperature: a = 5.148 Å and c = 4.208 Å (Acta Chemica Scandinavica, 1950; COD 1511237). The relaxed volume is 22.6% larger. In the measured cell, the relaxed fractional coordinates put every atom within 0.09 Å of its measured place. One B atom's nearest neighbours in the measured crystal include B at 2.10 Å, and in the relaxed one those two lie 2.37 Å apart."], "notes_on_the_results": {"notes": ["Relaxed Mn₂B: space group I4/mcm, 6 atoms in the primitive cell, 11.39 Å³ per atom, 5.86 g/cm³", "Neighbours: Mn has 4 B at 2.31 Å and 11 Mn at 2.62 to 3.02 Å. B has 8 Mn at 2.31 Å and 2 B at 2.37 Å.", "Formation energy: 0.145 eV per atom, from antiferromagnetic δ-Mn (space group Im-3m, not its usual form) and α-rhombohedral B (space group R-3m).", "Magnetism: ferromagnetic, with a net moment of 6.66 μB per formula unit (μ₀M = 2.271 T). The moments within atomic spheres, whose radii are about 0.4 of each atom's shortest bond and so grow with it, are Mn 3.40, B −0.38 μB. r²SCAN searched the magnetic orders from 16 collinear starts, and its best with opposed spins was then relaxed in B3LYP too. In B3LYP that lies 62 meV per Mn above parallel spins, give or take 30 on these k-meshes. In r²SCAN itself, the best order with opposed spins lies 277 meV per magnetic atom below parallel spins.", "The d or f electrons can settle in several states. Started with a U on them, they end 416 meV per atom lower than from the usual start, before B3LYP moves any atom, and that state is given. The U itself isn't in the result. In a magnetic alloy or element, B3LYP has several states of the d orbitals, and one of lower symmetry may lie below this one. In our tests in HSE06 one did in four of eight such metals, by 0.04 to 0.21 eV per atom. Opposed spins can themselves lower the symmetry and reach such a state, so the difference between the two orders may be off by as much.", "r²SCAN had relaxed the crystal to 9.16 Å³ per atom.", "Band gap (B3LYP): none, so it is a metal."], "on_the_method": {"caveats": ["The U itself isn't in the result. In a magnetic alloy or element, B3LYP has several states of the d orbitals, and one of lower symmetry may lie below this one. In our tests in HSE06 one did in four of eight such metals, by 0.04 to 0.21 eV per atom. Opposed spins can themselves lower the symmetry and reach such a state, so the difference between the two orders may be off by as much."]}}, "run_times": {"this_calculation": ["r²SCAN single point, 27 runs: from 3 s (6 atoms, 9×9×9 k-mesh, light settings) to 34 s (6 atoms, 12×12×12 k-mesh, spin-polarised) on 4 vCPUs (AMD EPYC), summing to 4.1 min.", "r²SCAN single point, 2 runs (spin-polarised): 6 s (12 atoms, 384 k-points, light settings) and 9 s (6 atoms, 12×12×12 k-mesh) on 16 vCPUs (AMD EPYC).", "r²SCAN relaxation (6 atoms, 9×9×9 k-mesh, spin-polarised, 10 steps): 15 s on 4 vCPUs (AMD EPYC).", "r²SCAN relaxation, 4 runs (6 atoms, spin-polarised): from 6 s (9×9×9 k-mesh, 8 steps) to 12 s (9×9×9 k-mesh, 7 steps) on 16 vCPUs, summing to 32 s.", "B3LYP single point, 7 runs (6 atoms, 6×6×6 k-mesh, spin-polarised): 35 s to 1.9 min each on 16 vCPUs, summing to 8.7 min.", "B3LYP relaxation, 3 runs (6 atoms, 6×6×6 k-mesh, spin-polarised): from 2.3 min (4 steps) to 5.5 min (7 steps) on 16 vCPUs (AMD EPYC), summing to 12 min.", "Together these used 6.1 vCPU-hours."]}}